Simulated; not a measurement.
{"formula": "TlCo2O4", "space_group": "P2/m", "property": "refractive index and optical absorption", "method": {"name": "r²SCAN+U by independent particles, moved to HSE06's gap, without excitons, local fields, phonons or spin–orbit coupling", "program": "dft", "known_error": "We have no test on magnets, and in our tests on 54 other crystals with direct gaps over 1.2 eV, it missed the refractive index measured below the gap by 3% on average."}, "notes": ["In a magnet one shift for all transitions is crude, and those within an ion's own shell, which colour many such crystals, are missing. If p, d or f levels of Tl form a band edge, spin–orbit coupling mixes them, which can brighten a weak or forbidden transition, though not one that parity forbids, and can shrink the spread between polarisations.", "Spin–orbit coupling, which is left out, narrows the band gap by an estimated 0.09 eV, and may move the onsets by as much.", "The onsets share the error of HSE06's gap. In our tests on 44 magnetic insulators of 3d metals, HSE06 missed the measured gap, mostly an edge of absorption, by 0.7 eV on average, and was usually too wide.", "The remaining notes are on the crystal's structure and ground state.", "In our tests on oxides, the gap in r²SCAN with a U missed measured ones by 0.5 eV on average, and was about as often too wide as too narrow.", "r²SCAN+U can choose the wrong magnetic order, or give one to a crystal that really has none."], "structure": {"cell": {"a": 4.828, "b": 2.892, "c": 6.655, "beta": 103.05}, "sites": [["Tl", "1a", 0, 0, 0], ["Co", "1f", 0, 0.5, 0.5], ["Co", "1g", 0.5, 0, 0.5], ["O", "2m", 0.2062, 0, 0.6479], ["O", "2n", 0.2841, 0.5, 0.3532]], "relaxed_in": "r²SCAN+U (U = 2.3 eV on Co)", "starting_structure": "a calculated one, made by putting other elements into a structure from the Materials Project or the Crystallography Open Database and relaxing it with the learned potential PET-OMat"}, "values": {"refractive_index_at_long_wavelengths": 3.0, "electronic_permittivity": 9.03, "refractive_index_at_589_nm": 3.59, "refractive_index_at_589_nm_by_polarisation": {"along b": 4.03, "at 23° from a": 3.28, "at 10° from c": 3.86}, "birefringence_at_long_wavelengths": 1.082, "birefringence_at_589_nm": 0.747, "abbe_number": null, "onset_of_direct_absorption_at_1_per_μm_eV": 1.63, "onset_above_band_gap_eV": 0.45, "onset_of_direct_absorption_at_10_per_μm_eV": 1.81, "direct_absorption_at_589_nm_per_μm": 38, "efficiency_of_an_ideal_solar_cell_0.5_μm_thick_by_direct_absorption_percent": 20.1}, "ground_state": {"method": "r²SCAN+U", "program": "dft", "energy_above_hull_meV_per_atom": 163, "magnetic_order": "antiferromagnetic"}, "notes_on_the_results": {"notes": ["Every transition is moved up by 0.43 eV, which makes the least direct gap 1.40 eV, as in HSE06. The band gap in HSE06 is 1.18 eV, and without phonons nothing is absorbed between the two.", "The transition across r²SCAN+U's least direct gap is forbidden or nearly so: its Kane energy 2|p|²/m is under 0.01 eV. The first transition at that point whose mean Kane energy is 1 eV or more lies 0.23 eV higher.", "Some polarisation reaches 1 per μm at 1.61 eV, and at 1.97 eV all of them do, a spread of 0.35 eV. The first polarisation lies along b and the last at 47° from a, 90° apart.", "Up to 8 eV, the mean ε₂, smoothed by 0.1 eV, has peaks of 12 at 2.1 eV, 8.4 at 4.3 eV and 5.5 at 6.4 eV.", "Light of 589 nm lies above the direct gap, so the index there is the real part of a complex one, which we haven't tested and which can change fast with the wavelength. The mean index doesn't rise from 656 nm to 486, where it is 4.39 and 2.40, so it has no Abbe number.", "Sunlight (AM1.5G) offers 40.8 mA/cm² above the band gap of 1.18 eV, of which a film 500 nm thick on a mirror, with no reflection at its front, absorbs 25.0 by direct transitions. With only the radiative loss of a perfect absorber with that gap, a film's efficiency would be 20.1%."]}, "run_times": {"this_property": ["HSE06 single point with band energies, 2 runs (14 atoms, 45 k-points, bands at 6 k-points, spin-polarised): 64 to 87 s each on 16 vCPUs (Intel Xeon).", "PBEsol+U single point, 2 runs (14 atoms, 16 k-points, spin-polarised): 8 to 9 s each on 4 vCPUs (Intel Xeon).", "PBEsol+U search for the lowest filling of the orbitals (14 atoms, 16 k-points, spin-polarised, light settings): 80 s on 4 vCPUs (Intel Xeon).", "r²SCAN+U single point with independent-particle optics (14 atoms, 240 k-points, 132 bands, k·p interpolation between the k-points, spin-polarised): 1.8 min on 16 vCPUs (Intel Xeon).", "r²SCAN+U single point with independent-particle optics (14 atoms, 240 k-points, 1 k-point for the optics, 39 empty bands, spin-polarised): 86 s on 16 vCPUs (Intel Xeon).", "Together these used 99 vCPU-minutes."]}}